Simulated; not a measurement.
{"formula": "Ca3IrO6", "space_group": "R-3", "property": "lattice thermal conductivity", "of": {"temperature_K": 300}, "method": {"name": "the phonons' Boltzmann equation with three-phonon, four-phonon and isotope scattering but none by spins, and wave-like tunnelling between branches, on forces from r²SCAN", "program": "The DFT code, phono3py 4.13 and FourPhonon 1.3, with our own scripts for the force constants", "known_error": "In our test of r²SCAN near 300 K on 44 crystals that are bonded in three dimensions, it lay typically 13% above single crystals' measured values and 50% above polycrystals', and one in ten was off by a factor of 2. None of those was a metal or a magnet, or held hydrogen."}, "notes": ["The crystal is taken as perfectly ordered, and any mixing of its elements on one kind of site, as in a solid solution, would usually lower the conductivity, and greatly if their masses differ widely.", "The conductivity is a mean over directions, for the perfect lattice as it is at 0 K, whether or not that survives to this temperature.", "The force constants were fitted to the forces in 70 randomly displaced supercells, with Born charges found by perturbation theory with PBEsol+U, on the crystal as relaxed in that, with a U of 2.5 eV on Ir.", "The forces are those of the ferrimagnetic state that was calculated, at 0 K. Heat that the spins carry is left out, and so is their scattering of phonons. That scattering would lower the lattice's part, above all where the spins are disordered. In our test at 300 K, MnF₂, MnO and MnTe, and NiO and Fe₂O₃ with a U, came out at 0.7 to 1.4 times their measured conductivities, but Cr₂O₃ at 3.4 times.", "The strongest bonds set the cubic forces' share, which says little of a loosely held atom.", "The carriers' medians are weighted by the heat that each mode carries, and that of the free path needn't be the product of the other two. These medians follow whichever modes still carry the heat, so more scattering can raise them.", "Branches are counted from the lowest at each wavevector.", "The phonons' mesh has 375 wavevectors, and a listed mode's share of the heat is that of all its equivalent wavevectors together. The modes nearest Γ also stand for the longer waves that the mesh misses, so their shares, and those of the lowest frequencies, depend on the mesh.", "Tunnelling between branches is in the conductivity, and is left out of the shares of the heat and of the medians.", "The grains' walls are taken to scatter every phonon. The values by axis within one grain have the bulk crystal's tunnelling.", "An element's sites are numbered in the order in which the structure lists them.", "The heat capacity and the diffusivity too are the vibrations' alone.", "Wavevectors q are in the reciprocal axes of the conventional cell.", "The values leave out spin–orbit coupling.", "The remaining notes are on the crystal's structure and ground state.", "With spin–orbit coupling a gap in r²SCAN is usually too narrow, so it needn't be nearer the real one than the gap without.", "The magnetic orders were compared without spin–orbit coupling, which is strong on Ir, and can change which is lowest.", "r²SCAN can choose the wrong magnetic order, or give one to a crystal that really has none."], "caution": "The crystal's structure or ground state is in some doubt; see the notes after the results.", "values": {"conductivity_W_per_m_K": 7.5, "conductivity_by_axis_W_per_m_K": {"a": 7.7, "b": 7.7, "c": 7.1}, "isotopically_pure_conductivity_W_per_m_K": 7.5, "conductivity_in_100_nm_grains_W_per_m_K": 4.3, "conductivity_by_axis_within_one_100_nm_grain_W_per_m_K": {"a": 4.5, "b": 4.5, "c": 4.0}, "frequency_below_which_heat_is_carried_in_100_nm_grains_cm-1": {"50%": 71, "90%": 192}, "percent_of_heat_by_the_lowest_three_branches_in_100_nm_grains": 71, "lattice_thermal_diffusivity_mm2_per_s": 3.2, "isochoric_heat_capacity_MJ_per_m3_K": 2.36, "heat_carriers": {"median_free_path_nm": 68, "median_speed_km_per_s": 2.9, "median_lifetime_ps": 22, "percent_of_heat_capacity_that_carries_half_the_heat": 0.63}, "frequency_below_which_heat_is_carried_cm-1": {"50%": 56, "90%": 133}, "percent_of_heat_by_frequency_cm-1": {"0 to 25": 10, "25 to 50": 28, "50 to 75": 32, "75 to 100": 14, "100 to 125": 5, "125 to 150": 2, "150 to 175": 2, "175 to 200": 2, "200 to 225": 1, "over 225": 4}, "percent_of_heat_by_branch": {"1": 28, "2": 30, "3": 25, "4": 3, "5": 3, "6": 1, "7 to 60": 10}, "modes_that_carry_the_most_heat": [{"branch": 3, "at": "q = (1/5, 0, 0)", "equivalent_wavevectors": 6, "frequency_cm-1": 51, "speed_km_per_s": 5.9, "lifetime_ps": 32, "percent_of_heat": 7.4}, {"branch": 2, "at": "q = (1/5, 0, 0)", "equivalent_wavevectors": 6, "frequency_cm-1": 29, "speed_km_per_s": 3.4, "lifetime_ps": 62, "percent_of_heat": 4.8}, {"branch": 1, "at": "q = (1/5, 0, 0)", "equivalent_wavevectors": 6, "frequency_cm-1": 23, "speed_km_per_s": 2.8, "lifetime_ps": 82, "percent_of_heat": 4.3}, {"branch": 3, "at": "q = (0, 1/5, 1/5)", "equivalent_wavevectors": 6, "frequency_cm-1": 60, "speed_km_per_s": 5.6, "lifetime_ps": 22, "percent_of_heat": 3.8}, {"branch": 2, "at": "q = (1/5, 0, 1/5)", "equivalent_wavevectors": 6, "frequency_cm-1": 34, "speed_km_per_s": 3.3, "lifetime_ps": 50, "percent_of_heat": 2.9}, {"branch": 3, "at": "q = (1/5, 0, 1/5)", "equivalent_wavevectors": 6, "frequency_cm-1": 61, "speed_km_per_s": 5.6, "lifetime_ps": 17, "percent_of_heat": 2.8}, {"branch": 1, "at": "q = (0, 0, 1/5)", "equivalent_wavevectors": 2, "frequency_cm-1": 18, "speed_km_per_s": 2.9, "lifetime_ps": 190, "percent_of_heat": 2.6}, {"branch": 2, "at": "q = (0, 0, 1/5)", "equivalent_wavevectors": 2, "frequency_cm-1": 18, "speed_km_per_s": 2.9, "lifetime_ps": 190, "percent_of_heat": 2.6}], "heat_capacity_weighted_anharmonic_linewidth_percent_of_frequency": 1.5, "cubic_forces_at_classical_thermal_displacements_percent_of_harmonic": 16, "four_phonon_percent_of_heat_carrying_phonons_scattering": 3, "tunnelling_percent_of_conductivity": 5}, "structure": {"cell": {"a": 9.363, "c": 10.912}, "sites": [["Ca", "18f", 0.042, 0.2697, 0.204], ["Ir", "3a", 0, 0, 0], ["Ir", "3b", 0, 0, 0.5], ["O", "18f", 0.027, 0.1786, 0.8956], ["O", "18f", 0.027, 0.1861, 0.4034]], "relaxed_in": "r²SCAN", "starting_structure": "a calculated one from the Open Quantum Materials Database"}, "ground_state": {"method": "r²SCAN", "program": "dft", "energy_above_hull_meV_per_atom": 0, "magnetic_order": "ferrimagnetic"}, "notes_on_the_results": {"notes": ["The conductivity would be 3% higher without four-phonon scattering, and unchanged in the relaxation-time approximation.", "Our own correction for the longest sound waves, which phono3py's mesh samples poorly, gives 16% of the conductivity.", "Tunnelling isn't calculated again for the mean values without four-phonon scattering, with one isotope of each element and in grains, but is held at 0.36 W/(m K).", "By the fitted force constants, the lowest optical mode at Γ is 105 cm⁻¹, moving the atoms mostly along c, with 66% of its kinetic energy on Ir (36% on Ir1 and 30% on Ir2), 17% on O (10% on O1) and 17% on Ca; and the lowest mode of the waves that double the cell, at q = (1/2, 0, 1/2), is 69 cm⁻¹, with 51% of its kinetic energy on Ir (51% on Ir2), 28% on Ca and 21% on O (18% on O2).", "A separate calculation of its harmonic spectrum, by frozen waves, found no imaginary mode at its own wavevectors.", "The remaining notes are on the crystal's structure and ground state.", "Its opposed Ir moments are equal, as in an antiferromagnet, and it counts as ferrimagnetic only because no symmetry relates their sites.", "Without a U, the gap in r²SCAN of a compound with moments on an open d shell can be several times too narrow."]}, "run_times": {"this_property": ["Drawing of randomly displaced supercells: 2 s on 4 vCPUs (AMD EPYC).", "r²SCAN single point, 18 runs (spin-polarised): from 17 s (60 atoms, 9 k-points) to 67 s (100 atoms, 6 k-points) on 16 vCPUs, summing to 12 min.", "r²SCAN single point, 13 runs (spin-polarised): from 3 s (100 atoms, 4 k-points) to 4 s (100 atoms, 12 k-points) on one H100 GPU, summing to 46 s.", "r²SCAN single point, 43 runs (spin-polarised): from 35 s (60 atoms, 2×2×2 k-mesh) to 5.1 min (60 atoms, 3×3×3 k-mesh) on 4 vCPUs, summing to 66 min.", "PBEsol+U single point (20 atoms, 54 k-points, spin-polarised): 13 s on 4 vCPUs (AMD EPYC).", "PBEsol+U single point (20 atoms, 128 k-points, spin-polarised): 9 s on 16 vCPUs (AMD EPYC).", "PBEsol+U relaxation (20 atoms, 81 k-points, spin-polarised, 5 steps): 9 s on 16 vCPUs (AMD EPYC).", "PBEsol+U single point with band energies, 2 runs (20 atoms, 128 k-points, spin-polarised): 18 s (bands at 78 k-points) and 21 s (bands at 29 k-points) on 16 vCPUs (AMD EPYC).", "PBEsol+U DFPT permittivity and Born charges with their ground state (20 atoms, 100 k-points, 360-point k-mesh for the field's response in a reduced basis, spin-polarised): 4.1 min on one H100 GPU.", "phono3py and FourPhonon, phonon Boltzmann transport with three-phonon scattering and randomly sampled four-phonon processes, after a fit of force constants to given forces (20 atoms, 375 three-phonon q-points): 4.5 min on 16 vCPUs (AMD EPYC).", "Together these used 9.0 vCPU-hours and 4.9 min of an H100."]}}